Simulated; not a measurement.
{"formula": "Ba2Pd4Sn3Sb", "space_group": "P-4m2", "property": "orbital make-up of the electronic states", "method": {"name": "r²SCAN, with Löwdin's projections of the states", "program": "our DFT code", "known_error": "In our tests on 61 crystals, our DFT code and VASP agreed within 0.05 eV on a centre and 1 point on a share nine times in ten, but another choice of orbitals often changes a share by 10 to 60% of itself, and typically moves a centre by 0.1 eV, or by 0.3 for an early metal's d and 0.7 for a metal's p."}, "notes": ["Our DFT code projects the states on free atoms' orbitals, made orthogonal by Löwdin's method, and our own script averages over energy, so counts and shares are approximate.", "A shell's centre is the mean energy of the middle 80% of its filled states, over all its element's atoms, and its marks are the means around their 10% and 90% points. Its count includes its share of the bonds, so a formally empty shell has one too.", "Energies are from the Fermi level, and states are counted down to −12 eV, or −17 for Ba 5p, Sn 5s, Sn 5p, Sb 5s and Sb 5p. A shell may have gaps between its marks, so its centre is a mean and needn't be a level. Weight in a distant band can pull a mark far out, and the centre too.", "Densities of states are of both spins, and are converged to about 5%, except beside narrow peaks and in dips. Those at the Fermi level are averaged over about 0.1 eV, so beside a steep edge they take in its tail.", "The rest of the states lies in shells that aren't named, such as most elements' outer s, or in no orbital, as between the atoms. Most metals' empty p shells aren't projected on, so their neighbours' counts and shares take in part of that weight.", "The empty d shell of Ba is projected on for the shares, and not for the counts.", "The d shell of Ba is wide enough to take in part of the neighbours' states, so its weight at the Fermi level can be too high.", "These states are calculated without spin–orbit coupling, which would split Ba 5p, Sb 5p and Sn 5p."], "structure": {"cell": {"a": 4.832, "c": 10.551}, "sites": [["Ba", "2g", 0, 0.5, 0.249], ["Pd", "1a", 0, 0, 0], ["Pd", "1b", 0.5, 0.5, 0], ["Pd", "2g", 0, 0.5, 0.6258], ["Sn", "1c", 0.5, 0.5, 0.5], ["Sn", "2g", 0, 0.5, 0.8867], ["Sb", "1d", 0, 0, 0.5]], "relaxed_in": "r²SCAN", "starting_structure": "a calculated one from the Alexandria database"}, "values": {"filled_shells": {"Ba 5p": {"electrons_per_atom": 6.0, "centre_eV": -13.54, "lower_mark_eV": -13.7, "upper_mark_eV": -12.8}, "Pd 4d": {"electrons_per_atom": 9.4, "centre_eV": -3.13, "lower_mark_eV": -4.2, "upper_mark_eV": -1.9}, "Sn 5s": {"electrons_per_atom": 1.6, "centre_eV": -7.34, "lower_mark_eV": -8.6, "upper_mark_eV": -2.0}, "Sn 5p": {"electrons_per_atom": 2.9, "centre_eV": -2.6, "lower_mark_eV": -5.3, "upper_mark_eV": -0.4}, "Sb 5s": {"electrons_per_atom": 1.7, "centre_eV": -9.45, "lower_mark_eV": -10.5, "upper_mark_eV": -3.8}, "Sb 5p": {"electrons_per_atom": 3.7, "centre_eV": -2.98, "lower_mark_eV": -5.8, "upper_mark_eV": -0.6}}, "states_at_the_fermi_level_per_eV_per_atom": 0.53, "mean_states_per_eV_per_atom_in_ranges_from_the_fermi_level": {"−1.5 to 0 eV": 0.57, "−0.3 to 0 eV": 0.49, "0 to 0.3 eV": 0.43, "0 to 1.5 eV": 0.42}, "shares_at_the_fermi_level_percent": {"Sn 5p": 42, "Ba 5d": 20, "Pd 4d": 20, "Sb 5p": 7, "Sn 5s": 3, "Sb 5s": 1, "the rest": 7}, "states_at_the_fermi_level_per_eV_per_atom_of_its_element": {"Ba 5d": 0.54, "Pd 4d": 0.27, "Sn 5s": 0.056, "Sn 5p": 0.74, "Sb 5s": 0.031, "Sb 5p": 0.4}}, "ground_state": {"method": "r²SCAN", "program": "our DFT code", "energy_above_hull_meV_per_atom": 18, "magnetic_order": "none"}, "notes_on_the_results": {"notes": ["Within 1.5 eV of the Fermi level the density of states, per eV and atom and averaged over about 0.1 eV, is highest (0.74) at −1.20 eV. It stays above half of that from −1.58 to +0.97 eV, which reaches beyond those 1.5 eV. Within 1.5 eV of the Fermi level it is lowest (0.29) at +1.25 eV."]}, "run_times": {"this_property": ["Our DFT code, r²SCAN single point with density of states, 2 runs (10 atoms, 256 k-points, 1,372-point k-mesh for the density of states): 43 to 45 s each on 16 vCPUs (AMD EPYC).", "Of these, the runs added for the analysis of the shells (methods run: r²SCAN) used 11 vCPU-minutes.", "Of these, the runs added for the analysis of the Fermi level (methods run: r²SCAN) used 12 vCPU-minutes.", "A calculation may also rest on runs that weren't added for it."]}}